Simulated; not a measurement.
{"film": "amorphous In–Zn oxide (In:Zn = 1:5)", "defect": "an added O₂ molecule", "series": "O₂ molecules in amorphous In–Zn oxide (In:Zn = 1:5), from site to site", "method": "Plane-wave PAW DFT in our DFT code, at the one k-point (¼, ¼, ¼) and at the film's own fixed lattice. r²SCAN found the structures, with the middle of a smooth cutoff at 330 eV in the searches and then at 540 eV. HSE06, DD-PBE0 and HISS are single points at those structures, at 510 eV. DD-PBE0 has 1/ε∞ = 0.253 of exact exchange, by the film's calculated ε∞, and HISS is a double range-separated hybrid. An even number of electrons was relaxed without spin, and then tested for a lower magnetic state in r²SCAN, but not in the hybrids. \"HSE06, relaxed\" is no single point, but has each structure converged again in HSE06. At each charge DFT relaxed starting structures about the site. Where a first round of those gave a form of the wanted sort, with an even number of electrons, a learned potential proposed more. The lowest form of that sort was taken, which needn't be the lowest in the cell. Where hops were searched, it then settled, step by step, into any lower minimum that it reaches with its charge kept, either over less than 0.2 eV or, if that minimum is no hop away, by a way no higher than its lowest hop. The film wasn't annealed about it. The two added O stay bonded: as a molecule at 0, a superoxide at −1 and a peroxide at −2. Unlike other even forms, the molecule was relaxed with spin, as a triplet, and has to keep at least 1.4 of its spin of 2 on its own atoms. Two separate added O may lie lower, and so may the charge −4, as two oxide ions. The first starts lay within about 3.5 Å of the chosen O, and were followed wherever they relaxed to. No dispersion correction was added, which would lower a molecule's energy in the film. Its turning and rattling are treated as harmonic vibrations, which is crude in a wide void. A formation energy has the Fermi level at the same method's conduction edge, counts O from ½O₂ at rest, and has Kumagai and Oba's correction for a charge's images. A level (q/q′) is the Fermi level at which those charges' lowest forms tie. Unless they say otherwise, levels are counted from the same method's conduction edge in the perfect cell, with its atoms at rest, so a positive one is in the band. The valence edge is that cell's highest filled level, and a level under it means that the holes would rather be in the band. Two charges' forms may lie at different places, and what is calculated from both then includes the energy of that move. The edges are from a 2×2×2 mesh through Γ. Electrons that spread over more than a quarter of the atoms are the band's, and give no value. Atoms' charges and spins, lengths and harmonic wavenumbers are r²SCAN's, the last with all but the defect's own atoms held. A free energy adds the ideal gases, those atoms' modes and an O₂'s spin states, less the chosen O's three modes for each O of the film that those atoms include or replace, and no other change in the film's vibrations or edges. To see whether the glass itself had relaxed, each of r²SCAN's forms was undone and relaxed, which can miss a gain. A form one hop away wasn't, and may include one. It's the end of a hop that was recorded, and others may end lower. In, Ga and Zn count as bonded to O, F or N within 2.65, 2.35 and 2.5 Å, and to Cl within 0.35 more. Two anions are bonded within 2.1 Å, or 2.3 with Cl. A metal's count of O leaves out an added O₂. Its bond to O is broken or made if it passes that length by 0.15 Å on both sides. Coordinates are in Å from the middle of the defect's anions, or from the O that has most of a lone hole, as are a form's distances to the chosen site and to other forms. The film's change leaves out any atom that is added or taken out, with its bonds.", "film's_making": "The film is modelled by 6 cubic, periodic and stoichiometric cells of 150 atoms, with no surface and no hydrogen of their own. A learned potential cooled each from a melt, at 30 K/ps from 1,900 to 700 K, at no pressure. Most compositions were cooled more slowly, but those like this one then tend to crystallise. 2 more of this film's cells were dropped for beginning to crystallise. r²SCAN relaxed the cells to zero pressure, though a cube keeps a shear stress of about 1 GPa, and aged them: it put a vacancy (neutral, and +2) or a proton at each O, or a hydride beside each metal atom, relaxed, undid that and relaxed again, and kept any form that was over 0.04 eV lower with no O–O or metal–metal bond. A wider search can still find lower ones. A sputtered or ALD film isn't made so, and its structure may differ.", "known_errors": "At 30 sites of ten such defects in three compositions, r²SCAN's search was repeated with up to twice the starts and other random shakes. Of their 55 forms, 51 kept their energy within 0.05 eV. The other four differed by 0.3 to 0.5 eV (20 to 35% of r²SCAN's mean gap), two each way, so a search can miss a lower form. In cells four times as large, relaxed again in r²SCAN at the lower cutoff and with no new search, 55 formation energies moved by 0.13 eV, and 39 levels by 0.12 (root mean squares; both about 9% of that gap). Those of charged added O, of two holes and of two trapped electrons moved by up to 0.5. At the same structures, 16 r²SCAN levels differed in VASP by 0.04 eV, and 47 formation energies by 0.08 (root mean squares; 3 and 6% of that gap). From each method's conduction edge, 27 two-electron levels of added O, and of N, F or Cl in an O's place, lay on average 0.60 eV higher in r²SCAN than in the RPA with G₀W₀'s edge, and 0.42 higher in HSE06 (20 and 14% of G₀W₀'s gap). DD-PBE0's and HISS's differed from the RPA's by 2 and 4% of it (root mean squares).", "lab_check": "No energy or level of this defect in an amorphous film was compared with a measurement, so those and their trends with composition are unchecked. We found no sound measured energy of a peroxide of In, Ga or Zn. In crystals, the enthalpies of making Li₂O₂, SrO₂ and BaO₂ from their metals' oxides and O₂ were compared with measured ones, at 298 K and with r²SCAN's harmonic modes. HSE06's were too high by 0.29 eV for each added O (a root mean square; 49% of their size), which misses our bar of 0.2 eV, DD-PBE0's by 49%, HISS's by 41% and r²SCAN's by 27%. HSE06's changes between metals were off by 17% of the measured changes, within our bar of 50%. HSE06's gap of amorphous InGaZnO₄ is 21% under measured ones, and DD-PBE0's and HISS's are 8 to 9% over.", "cell": {"atoms": "In12 Zn60 O78", "side_Å": 12.24, "film's_density_g/cm³": 5.92}, "site": "cell 2, site 92, an O that was chosen beside its cell's widest void", "cell's_gap_eV": {"r²SCAN": 0.86, "HSE06": 1.95, "DD-PBE0": 2.67, "HISS": 2.81, "HSE06, relaxed": 1.99}, "calculated_static_permittivity_in_the_correction": 12.1, "charges": [{"charge": "0", "starting_structures": "22, of which 5 shared their charge with a band, or had another spin on the molecule", "it_is": "a triplet O₂ molecule", "bonds": ["O–O at 1.242 Å"], "its_anions": [{"atom": "O", "its_metals_(and_how_many_O_each_has)": "Zn at 2.33 Å (4 O), Zn at 2.38 Å (4 O), Zn at 2.41 Å (4 O)", "Bader_charge_e": -0.21, "spin": 0.72}, {"atom": "O", "its_metals_(and_how_many_O_each_has)": "Zn at 2.23 Å (4 O), Zn at 2.45 Å (4 O)", "Bader_charge_e": -0.19, "spin": 0.72}], "from_the_chosen_site_Å": 2.48, "film's_change": {"furthest_move": "O by 0.24 Å"}, "atoms_within_3.5_Å_xyz": "O 0.21 -0.09 -0.58; O -0.21 0.09 0.58; O 2.04 1.42 0.13; Zn 0.79 1.67 1.78; O -1.05 -2.25 0.70; O -2.23 0.51 -1.29; Zn -0.08 -2.42 -1.09; Zn 2.51 -0.36 -0.86; Zn -0.83 0.55 -2.62; O -0.44 2.71 0.59; O 1.78 -2.14 -0.56; Zn -0.14 -1.56 2.39; In -2.64 -1.15 -0.04; Zn -2.19 1.90 0.37; O -0.60 -1.39 -2.71; O 0.81 0.13 3.01; In 0.91 2.82 -1.03; O -2.73 0.40 1.53; O 0.98 1.68 -2.82", "its_own_atoms'_wavenumbers_cm⁻¹": [1303, 329, 307, 242, 197, 157], "formation_energy_eV": {"r²SCAN": 1.42, "HSE06": 2.23, "DD-PBE0": 2.22, "HISS": 2.28, "HSE06, relaxed": 2.14}, "to_add_for_a_free_energy_eV": {"against": "0.2 bar of O₂", "100 °C": 0.69, "250 °C": 0.95}}, {"charge": "−1", "starting_structures": "14, of which 5 shared their charge with a band, or had another spin on the molecule", "it_is": "a superoxide ion", "bonds": ["O–O at 1.337 Å"], "its_anions": [{"atom": "O", "its_metals_(and_how_many_O_each_has)": "Zn at 2.11 Å (4 O), Zn at 2.12 Å (4 O)", "Bader_charge_e": -0.48, "spin": 0.36}, {"atom": "O", "its_metals_(and_how_many_O_each_has)": "Zn at 2.22 Å (4 O)", "Bader_charge_e": -0.42, "spin": 0.43}], "from_the_chosen_site_Å": 2.41, "film's_change": {"furthest_move": "O by 0.38 Å"}, "atoms_within_3.5_Å_xyz": "O 0.27 0.01 -0.61; O -0.27 -0.01 0.61; Zn 2.34 -0.43 -0.61; O 2.01 1.43 0.43; Zn -0.88 0.41 -2.34; Zn 0.66 1.52 1.94; Zn -0.12 -2.50 -0.89; O -2.40 0.35 -1.13; O -1.09 -2.38 0.89; O -0.52 2.64 0.77; Zn -2.20 1.71 0.52; O 1.74 -2.29 -0.36; In -2.66 -1.27 0.18; In 0.87 2.70 -0.83; Zn -0.18 -1.62 2.52; O -0.67 -1.54 -2.54; O 1.02 1.65 -2.66; O 0.75 0.04 3.22; O -2.80 0.28 1.75", "its_own_atoms'_wavenumbers_cm⁻¹": [1101, 448, 322, 261, 211, 186], "highest_filled_Kohn–Sham_level,_where_it's_over_the_valence_edge_and_lies_at_the_defect,_from_the_conduction_edge_eV": {"r²SCAN": -0.46, "HSE06, relaxed": -1.59}, "formation_energy_eV": {"r²SCAN": 0.93, "HSE06": 1.26, "DD-PBE0": 0.92, "HISS": 0.7, "HSE06, relaxed": 1.22}, "of_which_the_images'_correction_in_r²SCAN_eV": 0.13, "to_add_for_a_free_energy_eV": {"against": "0.2 bar of O₂", "100 °C": 0.72}}, {"charge": "−2", "starting_structures": "39", "it_is": "a peroxide ion", "bonds": ["O–O at 1.496 Å"], "its_anions": [{"atom": "O", "its_metals_(and_how_many_O_each_has)": "Zn at 2.30 Å (4 O), Zn at 2.38 Å (4 O), In at 2.63 Å (5 O)", "Bader_charge_e": -0.71}, {"atom": "O", "its_metals_(and_how_many_O_each_has)": "Zn at 1.95 Å (3 O), Zn at 2.13 Å (4 O), In at 2.25 Å (5 O)", "Bader_charge_e": -0.75}], "from_the_chosen_site_Å": 2.29, "film's_change": {"furthest_move": "O by 0.74 Å", "move_over_0.5_Å": "1 O", "bonds_broken": "1 Zn–O"}, "its_own_atoms'_wavenumbers_cm⁻¹": [828, 573, 340, 307, 285, 202], "highest_filled_Kohn–Sham_level,_where_it's_over_the_valence_edge_and_lies_at_the_defect,_from_the_conduction_edge_eV": {"r²SCAN": -0.25, "HSE06": -1.35, "DD-PBE0": -2.08, "HSE06, relaxed": -1.27}, "formation_energy_eV": {"r²SCAN": 0.96, "HSE06": 1.06, "DD-PBE0": 0.41, "HISS": 0.06, "HSE06, relaxed": 1.01}, "of_which_the_images'_correction_in_r²SCAN_eV": 0.5, "to_add_for_a_free_energy_eV": {"against": "0.2 bar of O₂", "100 °C": 0.75}}], "between_the_charges'_forms_in_r²SCAN_Å": {"0 and −1": 0.2, "0 and −2": 0.7, "−1 and −2": 0.5}, "levels_from_the_conduction_edge_eV": {"(0/−2)": {"r²SCAN": -0.23, "HSE06": -0.58, "DD-PBE0": -0.91, "HISS": -1.11, "HSE06, relaxed": -0.56}, "(0/−1)": {"r²SCAN": -0.49, "HSE06": -0.97, "DD-PBE0": -1.3, "HISS": -1.58, "HSE06, relaxed": -0.92}, "(−1/−2)": {"r²SCAN": 0.03, "HSE06": -0.2, "DD-PBE0": -0.52, "HISS": -0.64, "HSE06, relaxed": -0.2}}, "correlation_energy_U,_the_second_electron's_level_less_the_first's_eV": {"r²SCAN": 0.52, "HSE06": 0.77, "DD-PBE0": 0.79, "HISS": 0.94, "HSE06, relaxed": 0.71}, "stablest_of_these_charges_at_the_conduction_edge,_before_any_hop": {"r²SCAN": "−1", "HSE06": "−2", "DD-PBE0": "−2", "HISS": "−2", "HSE06, relaxed": "−2"}, "those_methods_agree_on_it": false, "notes": ["At charge −2, in r²SCAN, the highest filled level lies over the conduction edge or within 0.3 eV of it, so in a larger cell the band may take its electrons."], "note_on_the_runs": "A run of rough relaxations has up to four, with the time of all and the steps of the longest.", "run_times": ["rough r²SCAN relaxations of a search, in our DFT code, 7 runs (152 atoms): 158 to 2,308 s each on 8 vCPUs (AMD EPYC, Intel Xeon).", "rough r²SCAN relaxations of a search, in our DFT code, 28 runs (150 to 152 atoms): 49 to 1,753 s each on 4 vCPUs (AMD EPYC, Intel Xeon).", "relaxations with a learned potential, and not DFT (152 atoms): 5 s on one shared H100.", "r²SCAN relaxation and single point, in our DFT code (152 atoms): 667 s on 16 vCPUs (Intel Xeon).", "single points in HSE06, DD-PBE0, HISS, with the search for lower states, in our DFT code, 4 runs (150 to 152 atoms): 39 to 246 s each on one H100.", "HSE06 relaxation and single point, in our DFT code, 4 runs (150 to 152 atoms): 25 to 70 s each on one H100.", "r²SCAN force constants by finite differences, in our DFT code, 4 runs (150 to 152 atoms): 153 to 1,066 s each on 8 vCPUs (AMD EPYC, Intel Xeon).", "r²SCAN relaxation and single point, in our DFT code, 3 runs (150 to 152 atoms): 249 to 579 s each on 8 vCPUs (AMD EPYC, Intel Xeon).", "the molecule O₂ in each method, in our DFT code (2 atoms): 44 s on one H200.", "single points in r²SCAN, HSE06, DD-PBE0, HISS, with the search for lower states, in our DFT code (150 atoms): 101 s on one H100.", "single points in HSE06, with the search for lower states, in our DFT code (150 atoms): 36 s on one H100."]}